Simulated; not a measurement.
{"formula": "PdAlIrO6", "space_group": "P-31c", "property": "Mössbauer parameters", "of": {"nucleus": "193Ir"}, "method": {"name": "r²SCAN", "program": "dft", "known_error": "These runs use the DFT code's usual PAW data, as the ground state did."}, "notes": ["The hyperfine field rests on the calculated magnetic order, leaves out its orbital and dipolar parts, which can be as large, and isn't given as a value. It has hardly been tested at this nucleus, and may be several times off.", "Spin–orbit coupling is left out, which can move the gradients at and beside Ir. In our tests it moved some heavy elements' by next to nothing, and Bi's in Bi₂Se₃ by over half.", "The gradients are those of the magnetic state, whose order, uneven filling of the orbitals or slight distortion can give a site a gradient or an asymmetry that the structure's symmetry forbids.", "The gradient at Ir depends on how its open d shell is filled, which spin–orbit coupling, left out here, can change. In our tests on four salts of Fe with nearly degenerate d orbitals, the splittings were mostly 1.6 to 3 times too large.", "The remaining notes are on the crystal's structure and ground state.", "Without a U, r²SCAN can turn an insulating oxide or halide with moments into a metal.", "The magnetic orders were compared without spin–orbit coupling, which is strong on Ir, and can change which is lowest.", "r²SCAN can give a metal moments that are too large, or that the real one lacks, and can choose the wrong order."], "caution": "The crystal's structure or ground state is in some doubt; see the notes after the results.", "values": {"sites": {"Ir": {"isomer_shift_mm_per_s": 0.26, "quadrupole_splitting_mm_per_s": 2.03, "Vzz_1e21_V_per_m2": 13.2, "asymmetry": 0, "Vzz_axis": "along c", "contact_hyperfine_field_T": null}}}, "structure": {"cell": {"a": 4.93, "c": 8.533}, "sites": [["Pd", "2b", 0, 0, 0], ["Al", "2c", "1/3", "2/3", 0.25], ["Ir", "2d", "2/3", "1/3", 0.25], ["O", "12i", 0.0092, 0.3544, 0.1293]], "relaxed_in": "r²SCAN", "starting_structure": "a calculated one from the Alexandria database"}, "ground_state": {"method": "r²SCAN", "program": "dft", "energy_above_hull_meV_per_atom": 84, "magnetic_order": "ferromagnetic", "kind_of_order_is_decided_in_this_method": false}, "notes_on_the_results": {"notes": ["The parameters are for atoms at rest. Velocities are for the γ ray of 73 keV. The splitting has the sign of eQVzz, for the ground level's tabulated quadrupole moment Q of +751 mb (Stone, IAEA, INDC(NDS)-0833, 2021).", "At Ir the calculation gives a contact hyperfine field of −51.0 T, counted as positive along the crystal's net spin moment.", "By Löwdin's projections in the DFT code, Ir's d orbitals hold 6.73 electrons, and dxy + dx²−y² − (dxz + dyz)/2 − dz² is +0.04, with z along the axis of Vzz. These counts move charge from anions to cations, so they compare only between sites with like neighbours, and to about 0.03 electron. A positive imbalance makes Vzz more positive, but uneven p orbitals, which aren't counted, often outweigh it.", "The isomer shift is against Ir metal, from the density at the nucleus by a straight line that is fitted to the measured shifts of 7 sites. So few sites make the known error itself unsure, and five of them are complex ions, which we calculated in salts of our own choice.", "The remaining notes are on the crystal's structure and ground state.", "The magnetic order is undecided, since the lowest states are too close to rank with confidence.", "The Ir ions lie on a symmetry axis and, by a rough count from the net moment, may have their d level partly filled. Uniform strains that split it led to no clearly lower state, but no run started from a Jahn–Teller distortion that alternates from ion to ion. So r²SCAN could have missed a gap that needs such a distortion, or an order of the orbitals or charges."]}, "run_times": {"this_property": ["r²SCAN single point with electric field gradients (18 atoms, 1,296 k-points, spin-polarised): 26 s on 16 vCPUs (Intel Xeon).", "r²SCAN single point with electric field gradients on a coarser k-mesh as a check (18 atoms, 600 k-points, spin-polarised): 72 s on 4 vCPUs (Intel Xeon).", "r²SCAN single point (18 atoms, 600 k-points, spin-polarised): 28 s on 16 vCPUs (AMD EPYC).", "Together these used 19 vCPU-minutes."]}}